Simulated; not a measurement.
{"formula": "Hf12TiN7", "space_group": "R-3", "property": "orbital make-up of the electronic states", "method": {"name": "r²SCAN, with Löwdin's projections of the states", "program": "our DFT code", "known_error": "In our tests on 61 crystals, our DFT code and VASP agreed within 0.05 eV on a centre and 1 point on a share nine times in ten, but another choice of orbitals often changes a share by 10 to 60% of itself, and typically moves a centre by 0.1 eV, or by 0.3 for an early metal's d and 0.7 for a metal's p."}, "notes": ["Our DFT code projects the states on free atoms' orbitals, made orthogonal by Löwdin's method, and our own script averages over energy, so counts and shares are approximate.", "A shell's centre is the mean energy of the middle 80% of its filled states, over all its element's atoms, and its marks are the means around their 10% and 90% points. Its count includes its share of the bonds, so a formally empty shell has one too.", "What a shell has below the lowest energy that is counted, as in the 2s bands of N, O and F, is left out, so its count can be short.", "Energies are from the Fermi level, and states are counted down to −12 eV. A shell may have gaps between its marks, so its centre is a mean and needn't be a level. Weight in a distant band can pull a mark far out, and the centre too.", "Densities of states are of both spins, and are converged to about 5%, except beside narrow peaks and in dips. Those at the Fermi level are averaged over about 0.1 eV, so beside a steep edge they take in its tail.", "The rest of the states lies in shells that aren't named, such as most elements' outer s, or in no orbital, as between the atoms. Most metals' empty p shells aren't projected on, so their neighbours' counts and shares take in part of that weight.", "These states are calculated without spin–orbit coupling, which would split Hf 5d."], "structure": {"cell": {"a": 11.445, "c": 7.833}, "sites": [["Hf", "18f", 0.0268, 0.4378, 0.6622], ["Hf", "18f", 0.0532, 0.8781, 0.3292], ["Ti", "3a", 0, 0, 0], ["N", "3b", 0, 0, 0.5], ["N", "18f", 0.0511, 0.8757, 0.837]], "relaxed_in": "r²SCAN", "starting_structure": "a calculated one from the Alexandria database"}, "values": {"filled_shells": {"Hf 5d": {"electrons_per_atom": 2.7, "centre_eV": -2.55, "lower_mark_eV": -6.2, "upper_mark_eV": -0.4}, "Ti 3d": {"electrons_per_atom": 2.5, "centre_eV": -3.46, "lower_mark_eV": -6.6, "upper_mark_eV": -0.6}, "N 2p": {"electrons_per_atom": 4.1, "centre_eV": -5.51, "lower_mark_eV": -6.9, "upper_mark_eV": -3.7}}, "states_at_the_fermi_level_per_eV_per_atom": 0.56, "mean_states_per_eV_per_atom_in_ranges_from_the_fermi_level": {"−1.5 to 0 eV": 0.51, "−0.3 to 0 eV": 0.49, "0 to 0.3 eV": 0.59, "0 to 1.5 eV": 0.54}, "shares_at_the_fermi_level_percent": {"Hf 5d": 82, "N 2p": 6, "Ti 3d": 4, "the rest": 8}, "states_at_the_fermi_level_per_eV_per_atom_of_its_element": {"Hf 5d": 0.76, "Ti 3d": 0.45, "N 2p": 0.098}}, "ground_state": {"method": "r²SCAN", "program": "our DFT code", "energy_above_hull_meV_per_atom": 114, "magnetic_order": "none"}, "notes_on_the_results": {"notes": ["Within 1.5 eV of the Fermi level the density of states, per eV and atom and averaged over about 0.1 eV, is highest (0.72) at the upper end of that range. Within 1.5 eV of the Fermi level it is lowest (0.25) at +1.00 eV."]}, "run_times": {"this_property": ["Our DFT code, r²SCAN single point with density of states (20 atoms, 6×6×6 k-mesh, 11×11×11 k-mesh for the density of states): 76 s on 16 vCPUs (AMD EPYC)."]}}